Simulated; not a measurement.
{"title": "PF₅ breaking the last Si–O back bond of (*O)SiF₃, on α-cristobalite SiO₂(101) with 4.9 single silanols per nm² (after 2 HF)", "sort": "cleavage of the last back bond", "process": "chemical etching, by neutral molecules or atoms in a vacuum, with no ions, light or solvent", "equation": "(*O)SiF₃ + PF₅(g) → *OPF₄ + SiF₄(g)", "notation": "A star marks an atom that is bound to the rest of the solid, a dot a dangling bond, and (g) one molecule or atom in the gas.", "surface": "α-cristobalite SiO₂(101) with 4.9 single silanols per nm². On the reacting Si atom, F took the place of OH. The surface had already been through (*O)₃SiF + HF(g) → (*O)₂SiF₂ + *OH. Then came (*O)₂SiF₂ + HF(g) → (*O)SiF₃ + *OH. Each earlier step gave the lowest such product that a search found, whatever its barrier.", "molecules": ["PF₅, phosphorus pentafluoride"], "series": [{"series": "A molecule breaks one of a surface atom's bonds (the proton's relay: none; the surface: α-cristobalite SiO₂(101) with 4.9 single silanols per nm²; the site: 1; the bond: to *O (a back bond); the atom's end groups: F₃; the atom's bonds to the solid: 1; the earlier steps: 2 × HF)", "what_changes": "the etchant", "here": "PF₅"}, {"series": "A molecule breaks one of a surface atom's bonds (the etchant: PF₅; the proton's relay: none; the atom's end groups: F₃; the atom's bonds to the solid: 1; the earlier steps: 2 × HF; the kind of bond: one to the solid)", "what_changes": "the surface and its site", "here": "α-cristobalite SiO₂(101) with 4.9 single silanols per nm²; site 1; (*O)SiF₃; bond to *O (a back bond)"}, {"series": "A molecule breaks one of a surface atom's bonds (the etchant: PF₅; the proton's relay: none; the surface: α-cristobalite SiO₂(101) with 4.9 single silanols per nm²; the site: 1; the atom's end groups at first: F; the kind of bond: one to the solid; the earlier steps' gas: HF)", "what_changes": "the number of earlier steps on that atom", "here": "2, (*O)SiF₃, bond to *O (a back bond)"}], "method": {"slab": "The slab was cut from the bulk crystal, with two sheets of tetrahedra. Its lowest layers are held at the bulk's places, and their cut bonds are capped with H. Its top was annealed with the learned potential PET-MAD-S 1.6, and r²SCAN+rVV10 then chose among several forms. For this record DFT relaxed all but the 40 held atoms of the slab's 115 (Si₃₂H₁₇O₆₃F₃), in a periodic cell of 12.86 by 12.86 Å at 99° (1.63 nm²) that is 25 Å high. The cell's sides and the held atoms' places were set beforehand, with our DFT code, another plane-wave PAW code.", "dft": "Plane-wave PAW DFT in VASP 6.6.1, with a cutoff of 500 eV, the Γ point alone, Gaussian smearing of 0.01 eV and a dipole correction. Each gas is one molecule in a box, at the same cutoff. The PAW datasets are VASP's F_GW_new, H_GW, O_GW_new, P_h and Si, whose projectors are applied in real space on slabs. Structures were converged on r²SCAN+rVV10's own forces, to 0.03 eV/Å unless a doubt says otherwise, by our optimiser, in which a learned potential only chooses the next point. Each energy is then a single point from a fresh start, with its total moment held at a whole number. Where a closed shell on a slab had orbitals that polarise easily, or a narrow gap, a start with opposed moments was tried too, and a triplet if that won, if the gap was narrow or, in r²SCAN+rVV10, if one atom had filled and empty levels close together. A molecule with a small gap was tried at other total moments. Other methods began from r²SCAN+rVV10's moments, and on a slab kept an open shell's total. The lowest state is given, and that search can miss a lower one. The values in HSE06-D3(BJ), rev-vdW-DF2 and RPBE are such single points on r²SCAN+rVV10's structures, and not those methods' own minima or saddles. RPBE has no dispersion term, so can put a state that dispersion binds, as it does a large adsorbed molecule, far too high. Short launches in RPBE start each run, seed its spins, and print the charges of r²SCAN+rVV10's orbitals, which they then hold still. Their energies and forces, of which VASP can warn, aren't used. HSE06's exact exchange is on VASP's coarser grid (PRECFOCK = Fast), which by an estimate puts about 1% of such cases off by 0.02 to 0.05 eV, or over 10% of a small value.", "search": "Paths were searched with the potential PET-MAD (PET-MAD-S 1.6, learned from r²SCAN without spin), with D3(BJ) added. From 1 choice of reacting atoms it relaxed 179 poses with the bonds half made, tried to climb from 28 of them to saddles, and drove the bonds from 16 other starts, and found 30 paths, repeats included. 5 of the lowest paths were then tried in DFT. The record gives one that runs downhill from the gas if there is one, and otherwise the lowest, preferring those without side reactions. Each saddle has a negative curvature in DFT, and was followed down on both sides. A lower path, or another reaction altogether, may exist. Any barrier between the gas and the path's start wasn't searched for in DFT. Beside those counts, a second search from 40 new starts, with another learned potential, offered DFT two further paths. The path that is given came from it. The lowest product was also sought by a second search, from new starts.", "clusters": "A value “on a cluster” is the slab's in HSE06-D3(BJ), plus the named method's less HSE06-D3(BJ)'s on H7F8O2PSi3, which is cut from each structure around the reacting atoms, with H on its 6 cut bonds. A gas is its own cluster. Those runs are PySCF's, all-electron and scalar-relativistic (X2C), with density fitting and no counterpoise correction. The functionals are in x2c-TZVPPall with added diffuse functions, and the VV10 and rVV10 terms are evaluated on densities that were converged without them. Whatever the cluster leaves out, such as most of a molecule's binding by dispersion, stays the hybrid's. As a test of the cut, the change from r²SCAN+rVV10 to HSE06-D3(BJ) in the barrier differs by 0.14 eV between cluster and slab, or 9% of that value. In six steps of deposition, ωB97M-V's values on a cluster lay a mean 0.07 eV (6%) from its values on the whole slab in our DFT code, mostly binding more, and 0.19 eV (25%) for one adsorption.", "zero_point_terms": "They are harmonic, from the vibrations of 12 atoms at and around the reacting bonds, with all the others held. DFT's are from central differences of 0.03 Å, which soften the turning of an X–H, so that a free H₂'s or HF's reads up to about 200i cm⁻¹. "}, "known_errors": ["Where 17 saddles from the same search were set against experiments, mostly for small molecules on silicon and metals, r²SCAN+rVV10's energy from the gas was off by 0.38 eV on average (70% of their mean size), and too low in 16. Against seven measured activation energies of eliminations from silanes, halodisilanes and germanes in the gas, r²SCAN+rVV10 with zero-point terms was off by 0.18 eV on average (8%), and missed our mark on the changes between like reactions (0.28 eV off, or about 100% of their mean size). On those molecules ωB97M-V (7%) and CCSD(T) (5%) met our marks. The highest step of one atom's removal didn't predict the measured activation energies of eight whole etches of Si and SiO₂, and missed our mark. Three of those, all by halogens or their atoms, had a stage for which no path to a stable product was found, and the other five were off by 0.8 eV on average (about 80%). These checks, and any counts of repeated searches, are from calculations in our DFT code, another code. The quickest 26 of 28 steps that were searched afresh in both codes had the same sort of outcome, though in one a search found only a part of the path. Their r²SCAN+rVV10 barriers and other energies differed by a mean 0.018 eV (under 2%), and by at most 0.05 eV but for two reaction energies (0.13 and 0.28 eV), whose searches probably found different products. The other 2 weren't compared.", "In a random 44 steps with a whole barrier, a harder search from another seed moved that by a mean 0.04 eV (3%), and lowered no highest saddle by over 0.05 eV, but in two it found only a barrier 0.3 or 0.5 eV (5 or 48%) higher. Of eight with a partial or stray path, it lowered one by 1.05 eV (75% of those barriers' mean). Of 11 with no barrier, it gave a saddle in one. ", "Energies are electronic ones, extrapolated to no smearing, with no zero-point, thermal or entropy terms and no spin–orbit coupling. They hold for this slab and coverage, and the slab's size wasn't varied for this case.", "A surface that earlier steps prepared may not be in its lowest form. "], "reacting_bonds": {"mechanism_searched": "The reacting Si atom gains F, and the O atom from which it parts gains PF₄.", "site_and_mechanism": "directly", "bonds_to_form": ["Si81–F117", "O85–P116"], "bonds_to_break": ["F117–P116", "Si81–O85"]}, "outcome": "Three saddles were found on the path.", "values": [{"quantity": "barrier", "definition": "The energy of saddle 2 less that of the path's start. It's the path's largest rise from a minimum to a later saddle.", "eV": {"r²SCAN+rVV10": 1.61, "HSE06-D3(BJ)": 2.0, "rev-vdW-DF2": 1.81, "RPBE": 3.34, "ωB97M-V on a cluster": 1.8}, "agreement": "The slab's 3 methods with dispersion span 0.39 eV, or 24% of r²SCAN+rVV10's value.", "zero_point_term_to_add_eV": {"r²SCAN+rVV10": 0.03}}, {"quantity": "saddle's energy from the gas", "definition": "The energy of saddle 2 less that of the reactants apart. It's negative where the saddle lies below the gas's level.", "eV": {"r²SCAN+rVV10": 1.23, "HSE06-D3(BJ)": 1.66, "rev-vdW-DF2": 1.55, "RPBE": 3.56, "ωB97M-V on a cluster": 1.46}, "agreement": "The slab's 3 methods with dispersion agree on the sign, and span 0.43 eV, or 35% of r²SCAN+rVV10's value. RPBE, without dispersion, has the same sign as r²SCAN+rVV10.", "zero_point_term_to_add_eV": {"r²SCAN+rVV10": 0.05}}, {"quantity": "reverse barrier", "definition": "The energy of saddle 2 less that of the path's end. It's the largest such rise on the way back from the path's end.", "eV": {"r²SCAN+rVV10": 1.69, "HSE06-D3(BJ)": 2.04, "rev-vdW-DF2": 1.92, "RPBE": 3.44, "ωB97M-V on a cluster": 1.85}, "agreement": "The slab's 3 methods with dispersion span 0.35 eV, or 21% of r²SCAN+rVV10's value.", "zero_point_term_to_add_eV": {"r²SCAN+rVV10": 0.03}}, {"quantity": "largest rise", "definition": "Each method's own largest rise from one state to a later one, between the reactants and the products, among the states that it calculated. In r²SCAN+rVV10 it's from the path's start to saddle 2.", "eV": {"r²SCAN+rVV10": 1.61, "HSE06-D3(BJ)": 2.0, "rev-vdW-DF2": 1.81, "RPBE": 3.56, "ωB97M-V on a cluster": 1.8}, "agreement": "The slab's 3 methods with dispersion span 0.39 eV, or 24% of r²SCAN+rVV10's value.", "zero_point_term_to_add_eV": {"r²SCAN+rVV10": 0.03}}, {"quantity": "adsorption energy", "definition": "The energy of the path's start less that of the reactants apart. It's negative where the gas binds, before it reacts. Only places near the reacting sites were searched.", "eV": {"r²SCAN+rVV10": -0.38, "HSE06-D3(BJ)": -0.33, "rev-vdW-DF2": -0.27, "RPBE": 0.22, "ωB97M-V on a cluster": -0.34}, "agreement": "The slab's 3 methods with dispersion agree on the sign, and span 0.11 eV, or 29% of r²SCAN+rVV10's value. RPBE, without dispersion, has the opposite sign to r²SCAN+rVV10.", "zero_point_term_to_add_eV": {"r²SCAN+rVV10": 0.02}}, {"quantity": "reaction energy", "definition": "The energy of the products apart less that of the reactants apart. It's negative where the step releases energy. The surface after was relaxed from this path's end, and may not be in its lowest form.", "eV": {"r²SCAN+rVV10": -0.17, "HSE06-D3(BJ)": -0.14, "rev-vdW-DF2": -0.19, "RPBE": -0.08, "ωB97M-V on a cluster": -0.15}, "agreement": "The slab's 3 methods with dispersion agree on the sign, and span 0.05 eV, or 29% of r²SCAN+rVV10's value. RPBE, without dispersion, has the same sign as r²SCAN+rVV10.", "zero_point_term_to_add_eV": {"r²SCAN+rVV10": 0.0}}, {"quantity": "reaction energy before anything leaves", "definition": "The energy of the path's end less that of the reactants apart.", "eV": {"r²SCAN+rVV10": -0.46, "HSE06-D3(BJ)": -0.38, "rev-vdW-DF2": -0.37, "RPBE": 0.12, "ωB97M-V on a cluster": -0.39}, "agreement": "The slab's 3 methods with dispersion agree on the sign, and span 0.09 eV, or 20% of r²SCAN+rVV10's value. RPBE, without dispersion, has the opposite sign to r²SCAN+rVV10.", "zero_point_term_to_add_eV": {"r²SCAN+rVV10": 0.02}}, {"quantity": "desorption energy of what leaves", "definition": "The energy of the products apart less that of the path's end. It includes the surface's relaxation afterwards, and no barrier to it was searched for.", "eV": {"r²SCAN+rVV10": 0.29, "HSE06-D3(BJ)": 0.24, "rev-vdW-DF2": 0.19, "RPBE": -0.2, "ωB97M-V on a cluster": 0.24}, "agreement": "The slab's 3 methods with dispersion agree on the sign, and span 0.10 eV, or 34% of r²SCAN+rVV10's value. RPBE, without dispersion, has the opposite sign to r²SCAN+rVV10.", "zero_point_term_to_add_eV": {"r²SCAN+rVV10": -0.02}}], "rate_constants": {"about": "log₁₀ of rates in s⁻¹ over one saddle at one site, by harmonic transition-state theory. Each takes its method's energies, and r²SCAN+rVV10's quantum vibrations of the atoms that the zero-point terms cover, with those under 50 cm⁻¹ raised to that. The spread is that of the methods with dispersion. It isn't the whole error, since tunnelling, other paths, anharmonic motion and the other atoms' entropy are left out. None is given where a barrier is too low for the theory, or from a molecule that the method binds by under 3kT. They haven't been checked against measurements, and aren't rates of growth or etching.", "tables": [{"of": "From the gas over saddle 2. It's for a free site and an ideal gas at 1 Torr, and holds while adsorbed molecules mostly desorb again. None is given where they would mostly fill the site. ", "rates": [{"celsius": 25, "log10_per_second": {"r²SCAN+rVV10": -23.7, "HSE06-D3(BJ)": -31.1, "rev-vdW-DF2": -29.1, "RPBE": -63.0, "ωB97M-V on a cluster": -27.6}, "spread_in_decades": 7.4}, {"celsius": 250, "log10_per_second": {"r²SCAN+rVV10": -14.5, "HSE06-D3(BJ)": -18.7, "rev-vdW-DF2": -17.5, "RPBE": -36.9, "ωB97M-V on a cluster": -16.7}, "spread_in_decades": 4.2}, {"celsius": 600, "log10_per_second": {"r²SCAN+rVV10": -9.3, "HSE06-D3(BJ)": -11.9, "rev-vdW-DF2": -11.2, "RPBE": -22.8, "ωB97M-V on a cluster": -10.7}, "spread_in_decades": 2.6}]}, {"of": "From the path's start over saddle 2. The molecule can desorb instead, so this doesn't rank gases by how readily they react. ", "rates": [{"celsius": 25, "log10_per_second": {"r²SCAN+rVV10": -18.2, "HSE06-D3(BJ)": -24.8, "rev-vdW-DF2": -21.7, "RPBE": null, "ωB97M-V on a cluster": -21.5}, "spread_in_decades": 6.6}, {"celsius": 250, "log10_per_second": {"r²SCAN+rVV10": -6.7, "HSE06-D3(BJ)": -10.5, "rev-vdW-DF2": -8.7, "RPBE": null, "ωB97M-V on a cluster": -8.6}, "spread_in_decades": 3.8}, {"celsius": 600, "log10_per_second": {"r²SCAN+rVV10": -0.6, "HSE06-D3(BJ)": -2.8, "rev-vdW-DF2": -1.8, "RPBE": null, "ωB97M-V on a cluster": -1.7}, "spread_in_decades": 2.2}]}, {"of": "Backwards from the path's end over saddle 2. The molecule can desorb instead, so this doesn't rank gases by how readily they react. ", "rates": [{"celsius": 25, "log10_per_second": {"r²SCAN+rVV10": -19.7, "HSE06-D3(BJ)": -25.6, "rev-vdW-DF2": -23.5, "RPBE": null, "ωB97M-V on a cluster": -22.3}, "spread_in_decades": 5.9}, {"celsius": 250, "log10_per_second": {"r²SCAN+rVV10": -7.5, "HSE06-D3(BJ)": -10.9, "rev-vdW-DF2": -9.7, "RPBE": null, "ωB97M-V on a cluster": -9.0}, "spread_in_decades": 3.4}, {"celsius": 600, "log10_per_second": {"r²SCAN+rVV10": -1.1, "HSE06-D3(BJ)": null, "rev-vdW-DF2": null, "RPBE": null, "ωB97M-V on a cluster": null}}]}]}, "notes": ["A separate search over sites and conformers found no product of this equation alone that lies more than 0.05 eV below this path's."], "states": {"about": "All of these are r²SCAN+rVV10's, unless a key names another method. An atom's number is its place in the cell, and a bonded neighbour is any atom within about 1.3 times the sum of the covalent radii, which at a saddle can be a mere contact. Energies count from the surface before the step, with any arriving gas far away. An imaginary wavenumber is from DFT's curvature along a direction that the optimiser's model gave, so its size is roughly a lower limit. A slab's gap and edges are those of the whole thin slab at its k-points, surface states and underside included, so they aren't the material's own. Where a molecule has no bound empty level, its LUMO is a state of its box. The dipole is the whole cell's, and is positive where its positive end is on top. Bader's charges are from VASP's smooth valence density, in basins that critic2 found, and in tests lay up to 0.23 e from those of our DFT code (about 6% of Si's, and 10% of H's). ", "in_order": [{"state": "the surface before the step", "is": "a minimum", "lengths_Å": {"Si81–O85": 1.59}, "bonded_neighbours_Å": {"Si81": "F111 1.57, F114 1.57, F112 1.57, O85 1.59", "O85": "Si81 1.59, Si61 1.62"}, "bader_charges_e": {"Si81": 3.28, "O85": -1.62}, "gap_eV": {"r²SCAN+rVV10": 6.63, "HSE06-D3(BJ)": 7.73}, "band_edges_from_the_vacuum_eV": {"r²SCAN+rVV10": {"highest_filled": -8.26, "lowest_empty": -1.62}, "HSE06-D3(BJ)": {"highest_filled": -9.2, "lowest_empty": -1.47}}, "dipole_e_Å": -0.17, "angles_deg": {"Si81–O85–Si61": 147}}, {"state": "the arriving gas", "is": "a molecule of PF₅", "lengths_Å": {"F117–P116": 1.54}, "bonded_neighbours_Å": {"P116": "F117 1.54, F120 1.54, F119 1.54, F121 1.58, F118 1.58", "F117": "P116 1.54"}, "bader_charges_e": {"P116": 3.9, "F117": -0.78}, "homo_lumo_gap_eV": {"r²SCAN+rVV10": 9.72, "HSE06-D3(BJ)": 10.9}}, {"state": "the path's start", "is": "a minimum", "energy_eV": -0.38, "lengths_Å": {"Si81–F117": 4.15, "O85–P116": 4.65, "F117–P116": 1.57, "Si81–O85": 1.59}, "bonded_neighbours_Å": {"Si81": "F114 1.57, F111 1.57, F112 1.58, O85 1.59", "O85": "Si81 1.59, Si61 1.62", "P116": "F120 1.54, F118 1.54, F121 1.54, F117 1.57, F119 1.60", "F117": "P116 1.57"}, "bader_charges_e": {"Si81": 3.28, "O85": -1.62, "P116": 3.88, "F117": -0.78, "sum over the atoms from the gas": -0.01}, "gap_eV": {"r²SCAN+rVV10": 6.46, "HSE06-D3(BJ)": 7.56}, "dipole_e_Å": -0.1}, {"state": "saddle 1", "is": "a saddle", "energy_eV": 1.11, "lengths_Å": {"Si81–F117": 2.14, "O85–P116": 2.27, "F117–P116": 1.65, "Si81–O85": 1.74}, "angles_deg": {"P116–F117–Si81": 109, "O85–Si81–F117": 76, "F117–P116–O85": 74, "Si81–O85–P116": 100}, "bonded_neighbours_Å": {"Si81": "F112 1.61, F114 1.62, F111 1.62, F117 2.14, O85 1.74, O78 1.89", "O85": "Si61 1.66, Si81 1.74", "P116": "F120 1.54, F119 1.56, F118 1.56, F121 1.57, F117 1.65", "F117": "P116 1.65, Si81 2.14"}, "bader_charges_e": {"Si81": 3.29, "O85": -1.56, "P116": 3.84, "F117": -0.81}, "gap_eV": {"r²SCAN+rVV10": 6.27, "HSE06-D3(BJ)": 7.45}, "dipole_e_Å": -0.31, "other_bonds_since_the_reactants": "O78–Si81 formed"}, {"state": "intermediate 1", "is": "a minimum", "energy_eV": 1.03, "lengths_Å": {"Si81–F117": 1.83, "O85–P116": 1.88, "F117–P116": 1.77, "Si81–O85": 1.85}, "other_bonds_since_the_reactants": "O78–Si81 formed"}, {"state": "saddle 2", "is": "a saddle", "energy_eV": 1.23, "lengths_Å": {"Si81–F117": 1.65, "O85–P116": 1.69, "F117–P116": 2.12, "Si81–O85": 2.37}, "angles_deg": {"P116–F117–Si81": 111, "O85–Si81–F117": 71, "F117–P116–O85": 77, "Si81–O85–P116": 99}, "bonded_neighbours_Å": {"Si81": "F114 1.60, F112 1.60, F111 1.62, F117 1.65, O78 1.90", "O85": "Si61 1.67, P116 1.69", "P116": "F119 1.54, F120 1.57, F121 1.57, F118 1.57, F117 2.12, O85 1.69", "F117": "Si81 1.65, P116 2.12"}, "bader_charges_e": {"Si81": 3.29, "O85": -1.56, "P116": 3.84, "F117": -0.82}, "gap_eV": {"r²SCAN+rVV10": 6.6, "HSE06-D3(BJ)": 7.74}, "dipole_e_Å": -0.34, "other_bonds_since_the_reactants": "O78–Si81 formed"}, {"state": "intermediate 2", "is": "a minimum", "energy_eV": 0.6, "lengths_Å": {"Si81–F117": 1.58, "O85–P116": 1.59, "F117–P116": 3.01, "Si81–O85": 2.92}, "other_bonds_since_the_reactants": "O78–Si81 formed"}, {"state": "saddle 3", "is": "a saddle", "energy_eV": 0.6, "lengths_Å": {"Si81–F117": 1.58, "O85–P116": 1.59, "F117–P116": 3.03, "Si81–O85": 2.98}, "angles_deg": {"P116–F117–Si81": 98, "O85–Si81–F117": 67, "F117–P116–O85": 65, "Si81–O85–P116": 100}, "bonded_neighbours_Å": {"Si81": "F117 1.58, F112 1.60, F111 1.60, F114 1.60, O78 1.97", "O85": "P116 1.59, Si61 1.67", "P116": "F120 1.54, F119 1.55, F121 1.58, F118 1.61, O85 1.59", "F117": "Si81 1.58"}, "bader_charges_e": {"Si81": 3.3, "O85": -1.55, "P116": 3.86, "F117": -0.83}, "gap_eV": {"r²SCAN+rVV10": 6.69, "HSE06-D3(BJ)": 7.87}, "dipole_e_Å": -0.54, "other_bonds_since_the_reactants": "O78–Si81 formed"}, {"state": "the path's end", "is": "a minimum", "energy_eV": -0.46, "lengths_Å": {"Si81–F117": 1.57, "O85–P116": 1.56, "F117–P116": 4.0, "Si81–O85": 5.28}, "bonded_neighbours_Å": {"Si81": "F111 1.56, F114 1.56, F112 1.56, F117 1.57", "O85": "P116 1.56, Si61 1.66", "P116": "F119 1.54, F120 1.55, F121 1.60, F118 1.61, O85 1.56", "F117": "Si81 1.57"}, "bader_charges_e": {"Si81": 3.29, "O85": -1.56, "P116": 3.86, "F117": -0.83}, "gap_eV": {"r²SCAN+rVV10": 6.61, "HSE06-D3(BJ)": 7.75}, "dipole_e_Å": -0.32}, {"state": "the surface after the step", "is": "a minimum", "lengths_Å": {"O85–P116": 1.56}, "bonded_neighbours_Å": {"O85": "P116 1.56, Si61 1.66", "P116": "F120 1.55, F119 1.55, F121 1.60, F118 1.61, O85 1.56"}, "bader_charges_e": {"O85": -1.56, "P116": 3.86}, "gap_eV": {"r²SCAN+rVV10": 6.62, "HSE06-D3(BJ)": 7.72}, "band_edges_from_the_vacuum_eV": {"r²SCAN+rVV10": {"highest_filled": -8.16, "lowest_empty": -1.54}, "HSE06-D3(BJ)": {"highest_filled": -9.11, "lowest_empty": -1.39}}, "dipole_e_Å": -0.11}, {"state": "the leaving gas", "is": "a molecule of SiF₄", "lengths_Å": {"Si81–F117": 1.56}, "bonded_neighbours_Å": {"Si81": "F114 1.56, F112 1.56, F111 1.56, F117 1.56", "F117": "Si81 1.56"}, "bader_charges_e": {"Si81": 3.3, "F117": -0.82}, "homo_lumo_gap_eV": {"r²SCAN+rVV10": 10.5, "HSE06-D3(BJ)": 11.51}}]}, "structures": {"about": "Positions in Å of the reacting groups and the atoms that hold them, with the vacuum along +z. The minima and saddles are r²SCAN+rVV10's. The slab is periodic in its plane, so two bonded atoms may be printed a cell apart.", "the path's start": "Si61 7.40 14.20 11.81; O78 3.51 12.96 12.52; Si81 5.74 13.67 14.38; O85 6.34 13.67 12.91; F111 4.60 14.73 14.59; F112 6.87 14.03 15.42; F114 5.20 12.26 14.75; P116 8.95 11.48 16.08; F117 7.67 10.70 16.55; F118 8.78 12.49 17.23; F119 10.25 12.28 15.58; F120 9.82 10.24 16.31; F121 8.29 11.75 14.71", "saddle 1": "Si61 7.24 14.27 11.93; O78 3.74 12.86 12.46; Si81 4.64 14.28 13.31; O85 6.16 13.52 12.95; F111 4.45 15.04 11.89; F112 5.35 15.44 14.17; F114 3.25 14.44 14.12; P116 6.52 12.38 14.87; F117 5.04 13.08 15.04; F118 7.16 13.73 15.31; F119 7.88 11.90 14.30; F120 6.53 11.69 16.25; F121 5.76 11.25 14.09", "saddle 2": "Si61 7.49 14.12 11.88; O78 3.67 12.65 12.61; Si81 4.51 14.08 13.55; O85 6.62 13.19 12.95; F111 4.63 14.64 12.03; F112 5.33 15.31 14.18; F114 3.08 14.39 14.21; P116 7.05 12.52 14.44; F117 5.01 13.03 14.72; F118 7.46 13.96 14.93; F119 8.47 12.00 14.13; F120 6.94 12.08 15.94; F121 6.27 11.21 14.04", "saddle 3": "Si61 7.67 14.18 11.82; O78 3.44 12.45 12.48; Si81 4.32 13.50 13.89; O85 7.16 13.17 13.05; F111 4.81 14.34 12.62; F112 5.05 14.45 14.96; F114 2.84 13.66 14.49; P116 7.84 12.95 14.48; F117 4.93 12.11 14.32; F118 8.23 14.50 14.57; F119 9.34 12.58 14.53; F120 7.14 13.08 15.84; F121 7.47 11.41 14.46", "the path's end": "Si61 7.45 14.20 11.81; O78 3.45 13.19 12.53; Si81 2.75 14.50 16.54; O85 6.40 13.47 12.87; F111 3.26 15.68 15.65; F112 3.72 14.31 17.75; F114 1.32 14.81 17.08; P116 6.49 13.20 14.40; F117 2.72 13.16 15.72; F118 7.62 14.33 14.62; F119 7.47 12.15 14.97; F120 5.58 13.99 15.38; F121 5.37 12.07 14.31"}, "run_times": ["search for the lowest product with the learned potential PET-MAD and D3(BJ), 3 runs (113 to 121 atoms): 390 to 752 s each on 16 vCPUs (AMD EPYC, Intel Xeon).", "relaxations with the learned potential PET-MAD and D3(BJ) (115 atoms): 637 s on 8 vCPUs (AMD EPYC).", "search for the step's paths with the learned potential PET-MAD and D3(BJ) (121 atoms): 5,780 s on 16 vCPUs (AMD EPYC).", "starts for a second search with the learned potential PET-MAD and D3(BJ) (121 atoms): 644 s on 8 vCPUs (AMD EPYC).", "searches for saddles and their ends with a learned potential, and not DFT (121 atoms): 225 s on one shared H100.", "single points on a second search's paths with the learned potential PET-MAD and D3(BJ) (121 atoms): 290 s on 4 vCPUs (AMD EPYC).", "first guesses at the step's saddles with the learned potential PET-MAD and D3(BJ) (121 atoms): 342 s on 16 vCPUs (Intel Xeon).", "relaxations with a learned potential, and not DFT (116 atoms): 32 s on one shared H100.", "checks of the proposed structures with the learned potential PET-MAD and D3(BJ) (121 atoms): 41 s on 8 vCPUs (AMD EPYC).", "single points of a molecule or a capped cluster in HSE06-D3(BJ), ωB97M-V, r²SCAN+rVV10, in a triple-zeta basis, in PySCF, 4 runs (5 to 16 atoms): 41 to 135 s each on 8 vCPUs (AMD EPYC, Intel Xeon).", "single points of a molecule or a capped cluster in HSE06-D3(BJ), ωB97M-V, r²SCAN+rVV10, in a triple-zeta basis, in PySCF, 5 runs (21 atoms): 144 to 206 s each on 16 vCPUs (AMD EPYC, Intel Xeon)."]}